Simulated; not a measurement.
{"material": "amorphous In₆₃Sn₃₂Mg₅ oxide", "family": "amorphous oxide semiconductors", "design": {"base": "In", "second": "Sn", "second_percent": 32, "third": "Mg", "third_percent": 5, "fourth": null, "fourth_percent": 0}, "nominal_atomic_percent": {"In": 23.91, "Mg": 1.9, "O": 62.05, "Sn": 12.14}, "method": "One cell of this glass, which learned potentials quenched from the melt and DFT then relaxed. One cell's values scatter about the glass's. Springs kept the hot anions from pairing. So fast a quench leaves more disorder than a real glass has, and the composition may really crystallise or unmix. VASP then calculated the cells in r²SCAN+rVV10 at one k-point, without spin. A cell counts as relaxed if no force is over 0.15 eV/Å. A learned potential proposes how the ions follow a strain or a field, and directions in which it slides are pinned. That can leave one cell's modulus a fifth too high. The moduli are Voigt's averages, an upper bound. Neighbours are counted within 1.32 times the cation's usual distance to its three nearest anions, and their means are over the cations. The mean bond length averages each kind of bond's median. The formation energy is from the elements' crystals and molecules, whose runs had their own cutoff and k-meshes, with no correction. The electrons' responses are plain r²SCAN's. The spectrum is of independent electrons on a finer mesh, with the empty bands raised by HSE06's shift. Tauc's line is fitted where α is 30,000 to 200,000 per cm, and no gap is given where it ends well below the cells' lowest transitions. The index is at 633 nm, from ε∞ in a finite field, with that spectrum's dispersion.", "check_against_measurements": {"summary": "Against measurements on dense films and bulk glasses of oxides and oxynitrides, this method's mean error, and its root-mean-square error in a change, were: density 1% low and 5% (45 cases); Young's modulus 18% low and 21% (29 cases); index 1% high and 3% (34 cases); dielectric constant κ 3% low and 37% (76 cases); Tauc gap 13% low and 23% (31 cases, and 1 with no value). Over amorphous materials of all sorts, they were 1% high and 2% for 50 bond lengths, and 1% high and 13% for 53 coordination numbers. No formation energy or thermal conductivity was compared.", "properties": {"density": {"bar": "met", "least_change_taken_as_resolved": "12%"}, "Young's modulus": {"bar": "missed, with an error in a change of 21% (23% among films), against a bar of 11% and 64% for predicting no change", "least_change_taken_as_resolved": "26%"}, "refractive index": {"bar": "missed, with an error in a change of 4.1% among films, against a bar of 3.5% and 19% for predicting no change", "least_change_taken_as_resolved": "7%"}, "dielectric constant κ": {"bar": "missed, with an error in a change of 37% (45% among films), against a bar of 15% and 90% for predicting no change", "least_change_taken_as_resolved": "57%"}, "mean bond length": {"bar": "missed, with an error in a change of 2.7% among films, against a bar of 2% and 22% for predicting no change", "least_change_taken_as_resolved": "4%"}, "mean coordination number": {"bar": "missed, with an error in a change of 13% (15% among films), against a bar of 10% and 69% for predicting no change", "least_change_taken_as_resolved": "17%"}}}, "atoms_in_the_cell": {"In": 24, "Mg": 2, "O": 64, "Sn": 13}, "density_g_per_cm3": 6.704, "youngs_modulus_gpa": 124.978, "mean_coordination": 5.718, "mean_bond_length_angstrom": 2.121, "formation_energy_ev_per_atom": -1.84, "bulk_modulus_gpa": 108.263, "shear_modulus_gpa": 47.789, "failures": [], "structure_from_the_learned_potential": {"cubic_cell_side_angstrom": 11.019, "positions_angstrom": {"In": [[7.325, 2.662, 8.041], [2.372, 1.588, 10.996], [0.606, 4.424, 0.372], [10.661, 1.258, 8.648], [3.959, 1.91, 2.599], [1.373, 9.829, 1.773], [10.332, 4.461, 8.01], [7.927, 7.576, 2.433], [5.194, 10.922, 4.505], [7.403, 2.818, 2.86], [9.3, 10.283, 0.893], [6.187, 0.34, 0.486], [5.299, 3.399, 10.637], [5.541, 7.584, 5.4], [0.17, 9.159, 7.098], [8.599, 7.501, 7.572], [2.146, 1.026, 5.182], [5.639, 5.636, 8.006], [10.076, 10.093, 4.105], [3.324, 6.525, 10.809], [0.046, 2.306, 2.656], [4.756, 8.736, 1.913], [10.929, 6.428, 2.863], [2.062, 5.638, 6.352]], "Mg": [[2.62, 4.842, 3.251], [1.944, 9.756, 9.639]], "O": [[0.262, 1.451, 4.575], [9.103, 6.502, 3.879], [6.869, 1.986, 10.107], [9.447, 0.534, 10.283], [6.849, 4.574, 9.477], [9.378, 9.084, 6.045], [4.042, 6.446, 6.699], [1.233, 6.462, 0.44], [7.352, 9.504, 0.315], [3.845, 8.834, 5.472], [4.468, 1.615, 0.591], [5.676, 2.024, 4.098], [2.846, 8.578, 2.651], [10.437, 7.78, 8.561], [7.91, 1.239, 1.531], [1.31, 5.111, 8.268], [2.468, 3.8, 10.758], [1.546, 1.985, 9.12], [7.706, 9.313, 8.16], [8.593, 0.472, 4.825], [5.387, 7.822, 8.243], [6.432, 9.577, 5.456], [2.468, 7.855, 9.34], [5.789, 3.782, 6.967], [9.496, 6.833, 1.036], [9.676, 5.881, 6.63], [10.794, 0.08, 2.293], [0.012, 2.791, 6.933], [6.791, 6.279, 1.234], [7.019, 4.676, 3.825], [5.863, 7.452, 3.323], [0.598, 10.486, 8.487], [8.371, 3.509, 6.327], [1.678, 7.777, 6.582], [9.226, 2.993, 9.07], [5.561, 3.606, 1.764], [1.718, 6.288, 4.378], [3.717, 5.802, 1.763], [6.443, 0.879, 7.209], [0.36, 8.433, 3.304], [3.292, 0.164, 3.683], [7.752, 7.111, 9.574], [2.963, 2.965, 4.202], [8.278, 3.943, 0.97], [7.055, 6.458, 6.347], [1.063, 10.041, 5.278], [4.888, 8.008, 0.013], [2.995, 3.799, 6.718], [4.189, 5.058, 9.465], [10.066, 5.374, 10.017], [5.442, 10.544, 9.657], [3.255, 10.162, 8.036], [4.436, 5.068, 4.338], [3.995, 1.212, 6.205], [0.707, 4.553, 2.496], [5.575, 10.535, 2.387], [9.093, 0.941, 7.283], [0.048, 9.155, 0.177], [1.978, 2.036, 1.927], [2.516, 10.558, 0.247], [8.707, 9.381, 2.7], [4.247, 2.302, 8.997], [10.672, 2.61, 0.591], [9.327, 3.104, 3.807]], "Sn": [[7.87, 10.518, 6.552], [3.475, 8.217, 7.618], [8.087, 5.57, 10.848], [8.757, 2.288, 10.953], [2.681, 3.642, 8.712], [9.658, 2.085, 5.604], [5.501, 5.442, 2.632], [4.657, 0.562, 8.086], [8.341, 5.201, 5.218], [6.421, 8.738, 9.724], [4.56, 3.286, 5.458], [2.074, 8.374, 4.53], [10.766, 7.343, 10.445]]}}, "structure_relaxed_by_dft": {"cubic_cell_side_angstrom": 10.999, "positions_angstrom": {"In": [[7.204, 2.735, 8.15], [2.797, 1.528, 10.628], [1.088, 3.982, 0.441], [10.716, 1.353, 8.746], [3.838, 2.098, 2.541], [1.714, 10.484, 1.978], [10.29, 4.414, 8.008], [7.955, 7.577, 2.419], [4.982, 10.723, 4.315], [7.516, 2.293, 3.37], [9.42, 10.139, 0.87], [6.175, 0.113, 0.577], [5.532, 3.332, 10.922], [5.555, 7.703, 5.469], [0.232, 9.346, 7.084], [8.674, 7.469, 7.531], [2.116, 1.045, 5.252], [5.644, 5.671, 7.867], [10.044, 10.048, 4.074], [3.376, 6.496, 10.836], [0.068, 2.445, 2.755], [4.53, 8.316, 2.102], [10.89, 6.317, 2.852], [2.021, 5.712, 6.32]], "Mg": [[2.741, 4.96, 3.317], [1.409, 9.625, 9.933]], "O": [[0.261, 1.484, 4.581], [9.01, 6.304, 3.767], [6.85, 1.81, 10.099], [9.714, 0.625, 10.466], [6.582, 4.539, 9.437], [9.387, 9.156, 5.984], [4.012, 6.623, 6.485], [1.295, 6.066, 0.218], [7.481, 9.474, 0.186], [3.958, 8.787, 4.581], [4.625, 1.497, 0.697], [5.547, 1.84, 4.058], [2.461, 8.608, 2.404], [10.461, 7.961, 8.554], [7.841, 1.188, 1.628], [1.239, 5.201, 8.201], [3.281, 3.911, 10.725], [1.245, 2.704, 9.622], [7.688, 9.262, 8.097], [8.46, 0.701, 4.768], [5.387, 7.821, 8.156], [6.365, 9.668, 5.486], [2.318, 7.961, 9.515], [5.719, 3.742, 6.953], [9.517, 6.713, 1.021], [9.731, 5.839, 6.55], [10.783, 0.147, 2.333], [0.14, 2.724, 7.04], [6.791, 6.254, 1.27], [6.985, 4.304, 3.947], [6.071, 7.3, 3.469], [0.953, 10.73, 8.413], [8.422, 3.47, 6.517], [1.715, 7.883, 6.561], [9.158, 2.916, 9.109], [5.107, 3.696, 1.92], [1.738, 6.287, 4.365], [3.863, 6.179, 1.963], [6.518, 0.926, 7.248], [0.126, 8.258, 3.574], [3.048, 0.312, 3.465], [7.644, 7.025, 9.468], [2.85, 2.976, 4.189], [7.664, 3.842, 0.768], [7.092, 6.406, 6.316], [1.09, 10.103, 5.217], [4.92, 7.965, 0.019], [2.964, 3.843, 6.688], [3.83, 5.65, 8.932], [9.822, 5.427, 9.8], [5.34, 10.444, 9.611], [3.552, 9.929, 7.331], [4.457, 4.998, 4.397], [3.999, 1.22, 6.105], [0.921, 4.527, 2.54], [5.459, 10.153, 2.337], [9.389, 0.671, 7.209], [0.04, 8.957, 0.169], [1.894, 2.136, 1.533], [2.47, 10.618, 0.11], [8.634, 9.432, 2.681], [3.918, 2.036, 8.876], [10.272, 3.067, 0.949], [9.397, 3.271, 4.054]], "Sn": [[7.857, 10.521, 6.538], [3.391, 8.035, 7.864], [8.018, 5.555, 10.803], [8.676, 2.256, 0.041], [2.765, 3.88, 8.685], [9.731, 2.075, 5.741], [5.656, 5.376, 2.789], [4.694, 0.405, 7.942], [8.37, 5.069, 5.196], [6.401, 8.675, 9.677], [4.513, 3.231, 5.441], [1.984, 8.358, 4.423], [10.816, 7.13, 10.37]]}}, "run_times": ["melt and quench on the learned potential PET-MAD-S 1.6 (with VASP's single points, to correct its pressure), 6 runs (100 to 103 atoms): 3,006 to 4,807 s each on 16 vCPUs (AMD EPYC).", "r²SCAN+rVV10 relaxation in VASP, 6 runs (100 to 103 atoms): 681 to 6,557 s each on 16 vCPUs (AMD EPYC).", "r²SCAN response to a field in VASP, 4 runs (100 atoms): 1,431 to 3,315 s each on 16 vCPUs (AMD EPYC).", "r²SCAN+rVV10 force constants in VASP, 4 runs (100 atoms): 946 to 1,487 s each on 16 vCPUs (AMD EPYC, Intel Xeon).", "r²SCAN+rVV10 elastic constants in VASP, 6 runs (100 to 103 atoms): 1,352 to 2,223 s each on 16 vCPUs (AMD EPYC, Intel Xeon).", "HSE06 levels in VASP, 4 runs (100 atoms): 238 to 431 s each on 16 vCPUs (AMD EPYC).", "r²SCAN optical spectrum in VASP, 4 runs (100 atoms): 1,639 to 2,281 s each on 16 vCPUs (AMD EPYC)."]}